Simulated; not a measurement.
{"formula": "C11H12ClN", "space_group": "P2_1", "property": "band gap", "method": {"name": "HSE06, without phonons or spin–orbit coupling, but for the values that name the coupling", "program": "dft", "known_error": ""}, "notes": ["HSE06's band edges were sought on its k-mesh, at points where the ground state's bands lie at or near their edges, and where its own levels pointed to a narrower gap. So a place that symmetry doesn't fix is usually taken from those bands, and is only rough.", "Coordinates of k are in the reciprocal axes of the conventional cell."], "structure": {"cell": {"a": 5.212, "b": 9.293, "c": 9.864, "beta": 98.89}, "sites": [["C", "2a", -0.0034, 0, 0.0713], ["C", "2a", 0.0578, 0.9972, 0.2113], ["C", "2a", 0.0846, 0.9229, 0.8443], ["C", "2a", 0.1449, 0.9206, 0.9889], ["C", "2a", 0.2332, 0.8483, 0.7648], ["C", "2a", 0.266, 0.9119, 0.2751], ["C", "2a", 0.3609, 0.8374, 0.0528], ["C", "2a", 0.3675, 0.237, 0.7365], ["C", "2a", 0.4157, 0.8326, 0.1991], ["C", "2a", 0.4488, 0.7681, 0.8271], ["C", "2a", 0.4892, 0.2625, 0.0324], ["H", "2a", 0.0565, 0.5576, 0.7254], ["H", "2a", 0.0802, 0.4857, 0.2038], ["H", "2a", 0.1667, 0.563, 0.978], ["H", "2a", 0.1398, 0.1927, 0.551], ["H", "2a", 0.1848, 0.8511, 0.6538], ["H", "2a", 0.188, 0.2603, 0.7763], ["H", "2a", 0.2791, 0.3569, 0.5535], ["H", "2a", 0.3045, 0.9105, 0.3863], ["H", "2a", 0.3226, 0.1996, 0.9877], ["H", "2a", 0.4143, 0.1239, 0.7584], ["H", "2a", 0.4341, 0.2092, 0.2358], ["H", "2a", 0.46, 0.2055, 0.5419], ["N", "2a", 0.3086, 0.2506, 0.5849], ["Cl", "2a", 0.2136, 0.5741, 0.4787]], "relaxed_in": "r²SCAN+rVV10", "starting_structure": "a measured one from the Crystallography Open Database"}, "values": {"band_gap_eV": 3.8, "gap_type": "indirect, but nearly direct", "valence_top_at": "near k = (0.23, 0, 0.38)", "conduction_bottom_at": "zone-boundary point k = (0, 0, 0.5)", "least_direct_gap_eV": 3.82, "least_direct_gap_at": "zone-boundary point k = (0, 0, 0.5)", "band_gap_with_spin_orbit_eV": 3.8}, "ground_state": {"method": "r²SCAN+rVV10", "program": "dft", "energy_above_hull_meV_per_atom": 131, "band_gap_eV": 3.13, "magnetic_order": "none"}, "notes_on_the_results": {"notes": ["At their nearest, the two edges' k-points lie 0.27 Å⁻¹ apart.", "Spin–orbit coupling doesn't change the gap in r²SCAN on this structure, and so is taken not to change HSE06's."]}, "run_times": {"this_property": ["HSE06 single point with band energies (50 atoms, 12 k-points, bands at 7 k-points): 29 s on 16 vCPUs (AMD EPYC).", "r²SCAN single point (50 atoms, 20 k-points): 16 s on 4 vCPUs (AMD EPYC).", "r²SCAN single point (50 atoms, 84 k-points): 17 s on 16 vCPUs (AMD EPYC).", "r²SCAN single point with band energies, 3 runs (50 atoms, 20 k-points): from 11 s (bands at 10 k-points) to 26 s (bands at 81 k-points) on 16 vCPUs (AMD EPYC), summing to 51 s.", "r²SCAN+SOC single point with band energies (50 atoms, 20 k-points, with a search for the band edges over many further k-points): 78 s on 16 vCPUs (AMD EPYC).", "Together these used 48 vCPU-minutes.", "Of these, the runs added for a study of the band edges with spin–orbit coupling (methods run: r²SCAN, r²SCAN+SOC) used 40 vCPU-minutes.", "A calculation may also rest on runs that weren't added for it."]}}